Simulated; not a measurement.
{"formula": "C6ON4", "space_group": "P2_1/c", "property": "refractive index and optical absorption", "method": {"name": "r²SCAN+rVV10 by independent particles, moved to HSE06's gap, without excitons, local fields, phonons or spin–orbit coupling", "program": "dft", "known_error": "In our tests on three crystals of molecules or rare-gas atoms the refractive index was 6 to 9% too high, partly because their relaxed cells are denser than the measured ones."}, "notes": ["Local fields, which are strong in a molecule or a molecular ion, would lower the index most along its bonds, and can halve the birefringence, though they hardly changed a carbonate's.", "The onsets rest on HSE06's gap, which is too narrow in such crystals, and leave out excitons, which lower a real edge and so take back much of that error, or reverse it. In our two tests, that gap lay 0.3 and 0.4 eV above the measured edge of absorption.", "The remaining notes are on the crystal's structure and ground state.", "In a crystal of molecules, the gap in r²SCAN+rVV10 was typically 35 to 45% narrower than by G₀W₀ in our tests."], "structure": {"cell": {"a": 9.422, "b": 5.87, "c": 12.031, "beta": 112.84}, "sites": [["C", "4e", 0.0851, 0.1856, 0.3613], ["C", "4e", 0.2237, 0.0518, 0.393], ["C", "4e", 0.2314, 0.6588, 0.957], ["C", "4e", 0.2394, 0.2041, 0.2018], ["C", "4e", 0.3049, 0.0603, 0.3066], ["C", "4e", 0.3838, 0.643, 0.7948], ["O", "4e", 0.3642, 0.1726, 0.4205], ["N", "4e", 0.0264, 0.7086, 0.673], ["N", "4e", 0.1817, 0.1775, 0.6204], ["N", "4e", 0.2422, 0.6676, 0.5042], ["N", "4e", 0.4447, 0.69, 0.2894]], "relaxed_in": "r²SCAN+rVV10", "starting_structure": "a measured one from the Crystallography Open Database"}, "values": {"refractive_index_at_long_wavelengths": 1.7, "electronic_permittivity": 2.88, "refractive_index_at_589_nm": 1.73, "refractive_index_at_589_nm_by_polarisation": {"at 54° from c": 1.67, "at 32° from a": 1.71, "along b": 1.8}, "birefringence_at_long_wavelengths": 0.116, "birefringence_at_589_nm": 0.124, "abbe_number": 36, "onset_of_direct_absorption_at_1_per_μm_eV": 5.94, "onset_above_band_gap_eV": 0.13, "onset_of_direct_absorption_at_10_per_μm_eV": 6.01, "direct_absorption_at_589_nm_per_μm": 0, "efficiency_of_an_ideal_solar_cell_0.5_μm_thick_by_direct_absorption_percent": 0.0}, "ground_state": {"method": "r²SCAN+rVV10", "program": "dft", "energy_above_hull_meV_per_atom": 761, "magnetic_order": "none"}, "notes_on_the_results": {"notes": ["Every transition is moved up by 1.07 eV, which makes the least direct gap 5.80 eV, as in HSE06. That is also its band gap.", "The transition across r²SCAN+rVV10's least direct gap, at Γ, is forbidden or nearly so: its Kane energy 2|p|²/m is under 0.01 eV. The first transition at that point whose mean Kane energy is 1 eV or more lies 0.17 eV higher.", "Some polarisation reaches 1 per μm at 5.91 eV, and at 6.17 eV all of them do, a spread of 0.26 eV. The first polarisation lies at 29° from c and the last at 53° from a, 89° apart.", "Up to 13 eV, the mean ε₂, smoothed by 0.1 eV, has 5 peaks, of which the lowest in energy and the most prominent are 2.9 at 6.3 eV, 3.8 at 7.2 eV, 5.4 at 8.3 eV and 3.3 at 10.0 eV.", "The remaining notes are on the crystal's structure and ground state.", "Its volume ends 6% smaller than in the measured structure from which it began. The calculation leaves out thermal and zero-point expansion."]}, "run_times": {"this_property": ["HSE06 single point with band energies (44 atoms, 12 k-points, bands at 6 k-points): 18 s on 16 vCPUs (AMD EPYC).", "r²SCAN+rVV10 single point with independent-particle optics (44 atoms, 36 k-points, 18-point k-mesh for the optics, 231 bands, k·p interpolation between the k-points): 62 s on 16 vCPUs (Intel Xeon).", "r²SCAN+rVV10 single point with independent-particle optics (44 atoms, 36 k-points, 1 k-point for the optics, 83 empty bands): 20 s on 16 vCPUs (AMD EPYC).", "Together these used 27 vCPU-minutes."]}}